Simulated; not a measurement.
{"material": "amorphous Hf₂Sc₂O₇ on 4H-SiC", "family": "amorphous insulators on GaN and silicon carbide", "design": {"channel": "4H-SiC", "host": "Sc", "guest": "Hf", "share": 0.5, "nitrogen": 0}, "what": "one periodic stack of amorphous Hf₂Sc₂O₇ and 4H-SiC(0001), with two interfaces", "formula": "Hf18Sc18C120H24O75Si120", "method": "Quenched from the melt with the learned potential PET-MAD, and partly relaxed in r²SCAN with the channel's inner planes held. The barriers use this stack's line-up, HSE06 edges for the channel, and dielectric-dependent PBE0 edges for the vibrating glass. The channel is two mirrored halves, whose backs are capped with hydrogen and face each other across a gap.", "check_against_measurements": {"summary": "Barriers for holes were compared with 18 photoemission values from three groups, mostly of simple oxides on GaN. A change of insulator within one group's values was 0.63 eV off, against 1.03 eV for predicting no change, but among the metal oxides alone it was hardly better than predicting no change. Barriers for electrons failed the same check (1.6 eV off, no better than no change), and oxynitrides, the interface's own dipole and the other properties are unchecked.", "properties": {"barrier for holes": {"bar": "missed, with an error in a change of 0.63 eV, where 0.5 was allowed and predicting no change gives 1.03", "least_change_taken_as_resolved": "0.65 eV"}}, "failed": {"barrier for electrons": "an error in a change of 1.63 eV, against a bar of 0.50 and 1.60 for predicting no change"}}, "known_limit": "Against 12 measured cases on GaN and SiC, ten of this method's conduction edges were within about 0.8 eV, as often high as low. MgO's was about 3 eV too low, and that of an oxide of Al and Ti 1.5 eV too high. So a change in the barrier for electrons between insulators was no better than predicting none.", "caveats": ["By our own rule, a cell is partly crystallised if its cations' strongest Bragg peak is over half a perfect crystal's. Glassy ones have 0.15 to 0.4 of it, and some lie between.", "The hybrid's gaps of these glasses can miss those of real films by about 2 eV either way. Silica's is 9.9 eV against a measured 8.9 (Afanas'ev and Stesmans, 2000), and MgO's barriers on GaN are 2.3 eV for holes and 0.1 for electrons, against a measured 1.2 and 2.8 (Supardan and colleagues, 2019)."], "against_photoemission": "This very pair wasn't compared. In the check's Al₂Hf₂O₇ on 4H-SiC, the insulator's conduction edge over the channel's valence edge is 0.24 eV below one group's measured value, and the barrier for holes is 1.01 eV above one group's measured value. In the check's HfO₂ on 4H-SiC, the insulator's conduction edge over the channel's valence edge is 0.23 eV above one group's measured value, and the barrier for holes is 0.57 eV above one group's measured value. This design may miss by another amount.", "quench_ps": 13.8, "partly_crystallised": false, "strongest_bragg_peak_of_the_cations": 0.444, "barriers_ev": {"electrons": 0.406, "holes": 2.536}, "r2scan_gap_at_one_k_point_ev": 2.169, "largest_force_left_ev_angstrom": 0.475, "structure_from_learned_potential": {"lattice_angstrom": [[9.228, 5.328, 0.0], [-9.228, 5.328, 0.0], [0.0, 0.0, 45.792]], "sites_fractional": [["Si", 0.9981, 0.5009, 0.5983], ["Si", 0.1696, 0.8409, 0.5953], ["Si", 0.0037, 0.0006, 0.5973], ["Si", 0.1715, 0.34, 0.6012], ["Si", 0.336, 0.6709, 0.5972], ["Si", 0.3338, 0.1682, 0.6007], ["Si", 0.5008, 0.5052, 0.5992], ["Si", 0.673, 0.8389, 0.5988], ["Si", 0.5048, 0.0048, 0.6001], ["Si", 0.6694, 0.3347, 0.6], ["Si", 0.8352, 0.6672, 0.5988], ["Si", 0.8356, 0.169, 0.6], ["C", 0.1676, 0.6697, 0.5846], ["C", 0.3393, 0.0061, 0.5847], ["C", 0.1697, 0.1713, 0.5858], ["C", 0.3349, 0.5035, 0.5847], ["C", 0.5039, 0.8377, 0.5856], ["C", 0.501, 0.3359, 0.5869], ["C", 0.6686, 0.6694, 0.5849], ["C", 0.8379, 0.0046, 0.5849], ["C", 0.6699, 0.169, 0.5852], ["C", 0.833, 0.5003, 0.5847], ["C", 0.0001, 0.834, 0.5835], ["C", 0.0023, 0.3354, 0.5862], ["Si", 0.1665, 0.6667, 0.5432], ["Si", 0.3352, 0.002, 0.5436], ["Si", 0.1675, 0.1681, 0.5441], ["Si", 0.3334, 0.5002, 0.5437], ["Si", 0.5009, 0.8343, 0.5438], ["Si", 0.5, 0.3335, 0.5445], ["Si", 0.6668, 0.667, 0.5438], ["Si", 0.834, 0.001, 0.5436], ["Si", 0.6673, 0.1671, 0.544], ["Si", 0.8328, 0.4996, 0.5437], ["Si", 0.9994, 0.8331, 0.5429], ["Si", 0.0002, 0.3332, 0.5443], ["C", 0.1667, 0.5, 0.5298], ["C", 0.3333, 0.8333, 0.5298], ["C", 0.1667, 1.0, 0.5298], ["C", 0.3333, 0.3333, 0.5298], ["C", 0.5, 0.6667, 0.5298], ["C", 0.5, 0.1667, 0.5298], ["C", 0.6667, 0.5, 0.5298], ["C", 0.8333, 0.8333, 0.5298], ["C", 0.6667, 1.0, 0.5298], ["C", 0.8333, 0.3333, 0.5298], ["C", 0.0, 0.6667, 0.5298], ["C", 0.0, 0.1667, 0.5298], ["Si", 0.1667, 0.5, 0.4885], ["Si", 0.3333, 0.8333, 0.4885], ["Si", 0.1667, 1.0, 0.4885], ["Si", 0.3333, 0.3333, 0.4885], ["Si", 0.5, 0.6667, 0.4885], ["Si", 0.5, 0.1667, 0.4885], ["Si", 0.6667, 0.5, 0.4885], ["Si", 0.8333, 0.8333, 0.4885], ["Si", 0.6667, 1.0, 0.4885], ["Si", 0.8333, 0.3333, 0.4885], ["Si", 0.0, 0.6667, 0.4885], ["Si", 0.0, 0.1667, 0.4885], ["C", 0.1667, 0.6667, 0.4747], ["C", 0.3333, 0.0, 0.4747], ["C", 0.1667, 0.1667, 0.4747], ["C", 0.3333, 0.5, 0.4747], ["C", 0.5, 0.8333, 0.4747], ["C", 0.5, 0.3333, 0.4747], ["C", 0.6667, 0.6667, 0.4747], ["C", 0.8333, 0.0, 0.4747], ["C", 0.6667, 0.1667, 0.4747], ["C", 0.8333, 0.5, 0.4747], ["C", 0.0, 0.8333, 0.4747], ["C", 0.0, 0.3333, 0.4747], ["Si", 0.1667, 0.6667, 0.4335], ["Si", 0.3333, 0.0, 0.4335], ["Si", 0.1667, 0.1667, 0.4335], ["Si", 0.3333, 0.5, 0.4335], ["Si", 0.5, 0.8333, 0.4335], ["Si", 0.5, 0.3333, 0.4335], ["Si", 0.6667, 0.6667, 0.4335], ["Si", 0.8333, 0.0, 0.4335], ["Si", 0.6667, 0.1667, 0.4335], ["Si", 0.8333, 0.5, 0.4335], ["Si", 0.0, 0.8333, 0.4335], ["Si", 0.0, 0.3333, 0.4335], ["C", 1.0, 0.5, 0.4199], ["C", 0.1667, 0.8333, 0.4199], ["C", 0.0, 0.0, 0.4199], ["C", 0.1667, 0.3333, 0.4199], ["C", 0.3333, 0.6667, 0.4199], ["C", 0.3333, 0.1667, 0.4199], ["C", 0.5, 0.5, 0.4199], ["C", 0.6667, 0.8333, 0.4199], ["C", 0.5, 1.0, 0.4199], ["C", 0.6667, 0.3333, 0.4199], ["C", 0.8333, 0.6667, 0.4199], ["C", 0.8333, 0.1667, 0.4199], ["Si", 1.0, 0.5, 0.3785], ["Si", 0.1667, 0.8333, 0.3785], ["Si", 0.0, 0.0, 0.3785], ["Si", 0.1667, 0.3333, 0.3785], ["Si", 0.3333, 0.6667, 0.3785], ["Si", 0.3333, 0.1667, 0.3785], ["Si", 0.5, 0.5, 0.3785], ["Si", 0.6667, 0.8333, 0.3785], ["Si", 0.5, 1.0, 0.3785], ["Si", 0.6667, 0.3333, 0.3785], ["Si", 0.8333, 0.6667, 0.3785], ["Si", 0.8333, 0.1667, 0.3785], ["C", 0.1667, 0.6667, 0.3647], ["C", 0.3333, 0.0, 0.3647], ["C", 0.1667, 0.1667, 0.3647], ["C", 0.3333, 0.5, 0.3647], ["C", 0.5, 0.8333, 0.3647], ["C", 0.5, 0.3333, 0.3647], ["C", 0.6667, 0.6667, 0.3647], ["C", 0.8333, 0.0, 0.3647], ["C", 0.6667, 0.1667, 0.3647], ["C", 0.8333, 0.5, 0.3647], ["C", 0.0, 0.8333, 0.3647], ["C", 0.0, 0.3333, 0.3647], ["H", 0.1667, 0.6667, 0.3414], ["H", 0.3333, 0.0, 0.3414], ["H", 0.1667, 0.1667, 0.3414], ["H", 0.3333, 0.5, 0.3414], ["H", 0.5, 0.8333, 0.3414], ["H", 0.5, 0.3333, 0.3414], ["H", 0.6667, 0.6667, 0.3414], ["H", 0.8333, 0.0, 0.3414], ["H", 0.6667, 0.1667, 0.3414], ["H", 0.8333, 0.5, 0.3414], ["H", 0.0, 0.8333, 0.3414], ["H", 0.0, 0.3333, 0.3414], ["Si", 0.9965, 0.5015, 0.9987], ["Si", 0.1614, 0.8313, 0.9982], ["Si", 0.9969, 0.0035, 0.9999], ["Si", 0.1616, 0.333, 0.9999], ["Si", 0.3281, 0.6663, 0.0008], ["Si", 0.3268, 0.1656, 0.0005], ["Si", 0.4959, 0.5009, 0.0006], ["Si", 0.6608, 0.834, 0.0004], ["Si", 0.4937, 0.0016, 0.9996], ["Si", 0.6594, 0.3322, 0.0001], ["Si", 0.8301, 0.6662, 0.9998], ["Si", 0.8301, 0.1685, 0.0002], ["C", 0.1622, 0.6666, 0.0135], ["C", 0.3273, 0.9979, 0.0134], ["C", 0.1621, 0.1672, 0.0141], ["C", 0.3297, 0.4995, 0.0138], ["C", 0.4959, 0.8351, 0.0136], ["C", 0.4952, 0.334, 0.014], ["C", 0.6643, 0.668, 0.0135], ["C", 0.8287, 0.0002, 0.0137], ["C", 0.6625, 0.1672, 0.0134], ["C", 0.8286, 0.4994, 0.0131], ["C", 0.996, 0.834, 0.0127], ["C", 0.9961, 0.3351, 0.0135], ["Si", 0.1658, 0.6667, 0.0547], ["Si", 0.332, 0.999, 0.0546], ["Si", 0.1658, 0.1666, 0.055], ["Si", 0.3325, 0.4995, 0.055], ["Si", 0.4994, 0.834, 0.0549], ["Si", 0.4992, 0.3335, 0.0551], ["Si", 0.6667, 0.667, 0.055], ["Si", 0.8327, 0.0001, 0.055], ["Si", 0.666, 0.1668, 0.0548], ["Si", 0.8327, 0.4999, 0.0547], ["Si", 0.9996, 0.8335, 0.0545], ["Si", 0.9994, 0.3339, 0.0547], ["C", 0.1667, 0.5, 0.0686], ["C", 0.3333, 0.8333, 0.0686], ["C", 0.1667, 1.0, 0.0686], ["C", 0.3333, 0.3333, 0.0686], ["C", 0.5, 0.6667, 0.0686], ["C", 0.5, 0.1667, 0.0686], ["C", 0.6667, 0.5, 0.0686], ["C", 0.8333, 0.8333, 0.0686], ["C", 0.6667, 1.0, 0.0686], ["C", 0.8333, 0.3333, 0.0686], ["C", 0.0, 0.6667, 0.0686], ["C", 0.0, 0.1667, 0.0686], ["Si", 0.1667, 0.5, 0.11], ["Si", 0.3333, 0.8333, 0.11], ["Si", 0.1667, 1.0, 0.11], ["Si", 0.3333, 0.3333, 0.11], ["Si", 0.5, 0.6667, 0.11], ["Si", 0.5, 0.1667, 0.11], ["Si", 0.6667, 0.5, 0.11], ["Si", 0.8333, 0.8333, 0.11], ["Si", 0.6667, 1.0, 0.11], ["Si", 0.8333, 0.3333, 0.11], ["Si", 0.0, 0.6667, 0.11], ["Si", 0.0, 0.1667, 0.11], ["C", 0.1667, 0.6667, 0.1237], ["C", 0.3333, 0.0, 0.1237], ["C", 0.1667, 0.1667, 0.1237], ["C", 0.3333, 0.5, 0.1237], ["C", 0.5, 0.8333, 0.1237], ["C", 0.5, 0.3333, 0.1237], ["C", 0.6667, 0.6667, 0.1237], ["C", 0.8333, 0.0, 0.1237], ["C", 0.6667, 0.1667, 0.1237], ["C", 0.8333, 0.5, 0.1237], ["C", 0.0, 0.8333, 0.1237], ["C", 0.0, 0.3333, 0.1237], ["Si", 0.1667, 0.6667, 0.165], ["Si", 0.3333, 0.0, 0.165], ["Si", 0.1667, 0.1667, 0.165], ["Si", 0.3333, 0.5, 0.165], ["Si", 0.5, 0.8333, 0.165], ["Si", 0.5, 0.3333, 0.165], ["Si", 0.6667, 0.6667, 0.165], ["Si", 0.8333, 0.0, 0.165], ["Si", 0.6667, 0.1667, 0.165], ["Si", 0.8333, 0.5, 0.165], ["Si", 0.0, 0.8333, 0.165], ["Si", 0.0, 0.3333, 0.165], ["C", 1.0, 0.5, 0.1786], ["C", 0.1667, 0.8333, 0.1786], ["C", 0.0, 0.0, 0.1786], ["C", 0.1667, 0.3333, 0.1786], ["C", 0.3333, 0.6667, 0.1786], ["C", 0.3333, 0.1667, 0.1786], ["C", 0.5, 0.5, 0.1786], ["C", 0.6667, 0.8333, 0.1786], ["C", 0.5, 1.0, 0.1786], ["C", 0.6667, 0.3333, 0.1786], ["C", 0.8333, 0.6667, 0.1786], ["C", 0.8333, 0.1667, 0.1786], ["Si", 1.0, 0.5, 0.2199], ["Si", 0.1667, 0.8333, 0.2199], ["Si", 0.0, 0.0, 0.2199], ["Si", 0.1667, 0.3333, 0.2199], ["Si", 0.3333, 0.6667, 0.2199], ["Si", 0.3333, 0.1667, 0.2199], ["Si", 0.5, 0.5, 0.2199], ["Si", 0.6667, 0.8333, 0.2199], ["Si", 0.5, 1.0, 0.2199], ["Si", 0.6667, 0.3333, 0.2199], ["Si", 0.8333, 0.6667, 0.2199], ["Si", 0.8333, 0.1667, 0.2199], ["C", 0.1667, 0.6667, 0.2337], ["C", 0.3333, 0.0, 0.2337], ["C", 0.1667, 0.1667, 0.2337], ["C", 0.3333, 0.5, 0.2337], ["C", 0.5, 0.8333, 0.2337], ["C", 0.5, 0.3333, 0.2337], ["C", 0.6667, 0.6667, 0.2337], ["C", 0.8333, 0.0, 0.2337], ["C", 0.6667, 0.1667, 0.2337], ["C", 0.8333, 0.5, 0.2337], ["C", 0.0, 0.8333, 0.2337], ["C", 0.0, 0.3333, 0.2337], ["H", 0.1667, 0.6667, 0.2571], ["H", 0.3333, 0.0, 0.2571], ["H", 0.1667, 0.1667, 0.2571], ["H", 0.3333, 0.5, 0.2571], ["H", 0.5, 0.8333, 0.2571], ["H", 0.5, 0.3333, 0.2571], ["H", 0.6667, 0.6667, 0.2571], ["H", 0.8333, 0.0, 0.2571], ["H", 0.6667, 0.1667, 0.2571], ["H", 0.8333, 0.5, 0.2571], ["H", 0.0, 0.8333, 0.2571], ["H", 0.0, 0.3333, 0.2571], ["O", 0.326, 0.6746, 0.6339], ["Sc", 0.0223, 0.4993, 0.7762], ["O", 0.2507, 0.798, 0.7531], ["Sc", 0.6844, 0.6842, 0.6566], ["O", 0.7601, 0.0679, 0.6938], ["Hf", 0.1641, 0.0042, 0.6624], ["O", 0.8044, 0.5032, 0.9075], ["O", 0.0779, 0.0954, 0.6848], ["O", 0.9446, 0.8248, 0.906], ["O", 0.4948, 0.5098, 0.8626], ["O", 0.5744, 0.0737, 0.8068], ["O", 0.135, 0.8064, 0.6865], ["Sc", 0.653, 0.84, 0.7084], ["O", 0.2835, 0.9962, 0.9055], ["O", 0.3164, 0.1503, 0.6365], ["O", 0.2924, 0.1638, 0.8589], ["Sc", 0.4498, 0.1218, 0.8397], ["Sc", 0.3394, 0.5288, 0.6616], ["O", 0.6514, 0.6627, 0.9156], ["O", 0.5175, 0.6615, 0.6866], ["O", 0.3342, 0.6629, 0.9654], ["O", 0.8296, 0.438, 0.7988], ["O", 0.9884, 0.0113, 0.964], ["O", 0.5028, 0.2749, 0.8077], ["O", 0.723, 0.8313, 0.8525], ["Sc", 0.1071, 0.8184, 0.7816], ["O", 0.9501, 0.469, 0.8598], ["O", 0.4765, 0.8039, 0.8027], ["Hf", 0.7657, 0.3011, 0.8812], ["O", 0.8282, 0.0106, 0.9186], ["O", 0.4981, 0.523, 0.6351], ["O", 0.5112, 0.1519, 0.6921], ["O", 0.0601, 0.4545, 0.7366], ["O", 0.7327, 0.7682, 0.7433], ["Hf", 0.7708, 0.62, 0.7599], ["O", 0.8332, 0.6654, 0.6341], ["O", 0.1433, 0.1734, 0.9068], ["O", 0.5065, 0.5172, 0.9643], ["Sc", 0.8974, 0.2633, 0.7204], ["O", 0.7737, 0.9769, 0.8012], ["Hf", 0.6109, 0.2547, 0.728], ["Sc", 0.6595, 0.0195, 0.937], ["O", 0.6115, 0.6097, 0.7905], ["O", 0.4753, 0.336, 0.9153], ["O", 0.3203, 0.3581, 0.8045], ["O", 0.0002, 0.5135, 0.6341], ["Sc", 0.62, 0.9439, 0.837], ["O", 0.0134, 0.0788, 0.851], ["Sc", 0.1124, 0.4743, 0.8844], ["Sc", 0.8857, 0.0282, 0.6633], ["Sc", 0.9368, 0.6065, 0.8321], ["O", 0.9922, 0.5126, 0.9632], ["O", 0.2068, 0.593, 0.6866], ["Sc", 0.3222, 0.1745, 0.7842], ["O", 0.4401, 0.121, 0.7542], ["O", 0.6211, 0.1473, 0.9112], ["O", 0.3258, 0.1632, 0.9655], ["Hf", 0.4345, 0.9423, 0.7734], ["O", 0.293, 0.9814, 0.8007], ["O", 0.8302, 0.1645, 0.9642], ["O", 0.5613, 0.8898, 0.7472], ["O", 0.903, 0.7578, 0.7945], ["Hf", 0.123, 0.2516, 0.822], ["O", 0.6419, 0.3314, 0.964], ["O", 0.7389, 0.5679, 0.8425], ["O", 0.1632, 0.6766, 0.9008], ["O", 0.6935, 0.8505, 0.6343], ["O", 0.6313, 0.439, 0.7404], ["Hf", 0.3482, 0.8592, 0.8954], ["O", 0.0104, 0.9893, 0.6333], ["Hf", 0.6601, 0.1726, 0.6626], ["O", 0.8303, 0.1614, 0.6363], ["O", 0.8258, 0.6619, 0.9625], ["Hf", 0.5358, 0.4623, 0.8229], ["Hf", 0.005, 0.1975, 0.9348], ["O", 0.1484, 0.3246, 0.9647], ["Sc", 0.8347, 0.8502, 0.9393], ["O", 0.4391, 0.9308, 0.8574], ["Hf", 0.3367, 0.3491, 0.8855], ["Hf", 0.7806, 0.2327, 0.8027], ["Sc", 0.1337, 0.6694, 0.7198], ["Hf", 0.6313, 0.8069, 0.7784], ["O", 0.9827, 0.8128, 0.8526], ["O", 0.0005, 0.3132, 0.7992], ["O", 0.7618, 0.2264, 0.7551], ["Sc", 0.916, 0.9188, 0.8213], ["O", 0.9568, 0.3175, 0.9072], ["O", 0.1906, 0.362, 0.6363], ["O", 0.7884, 0.3286, 0.6993], ["O", 0.1893, 0.3763, 0.8583], ["O", 0.1454, 0.816, 0.9627], ["O", 0.4973, 0.0148, 0.9636], ["Hf", 0.1547, 0.6805, 0.6537], ["Sc", 0.441, 0.1449, 0.9358], ["O", 0.5161, 0.0149, 0.6358], ["O", 0.8065, 0.84, 0.6851], ["Hf", 0.4543, 0.6421, 0.9361], ["O", 0.1023, 0.0778, 0.7964], ["O", 0.4946, 0.83, 0.9158], ["Sc", 0.0172, 0.6611, 0.9354], ["O", 0.598, 0.2863, 0.8612], ["O", 0.6741, 0.3237, 0.6355], ["O", 0.1054, 0.6638, 0.8048], ["O", 0.9688, 0.6457, 0.75], ["Hf", 0.7632, 0.7007, 0.8752], ["O", 0.3052, 0.4977, 0.9094], ["Hf", 0.1048, 0.0046, 0.8806], ["O", 0.7684, 0.1676, 0.8466], ["O", 0.171, 0.8523, 0.6313], ["O", 0.6528, 0.8306, 0.9638], ["Hf", 0.6554, 0.4829, 0.936]]}, "structure_after_r2scan": {"lattice_angstrom": [[9.228, 5.328, 0.0], [-9.228, 5.328, 0.0], [0.0, 0.0, 45.792]], "sites_fractional": [["Si", 0.9981, 0.4983, 0.5981], ["Si", 0.1698, 0.838, 0.5954], ["Si", 0.0049, 0.9986, 0.5968], ["Si", 0.1724, 0.3381, 0.6007], ["Si", 0.3372, 0.6691, 0.597], ["Si", 0.3337, 0.1655, 0.6002], ["Si", 0.502, 0.5031, 0.5986], ["Si", 0.674, 0.8361, 0.5987], ["Si", 0.5047, 0.0018, 0.5994], ["Si", 0.6693, 0.3328, 0.5992], ["Si", 0.8364, 0.6651, 0.5982], ["Si", 0.8366, 0.1667, 0.5994], ["C", 0.1681, 0.6675, 0.5846], ["C", 0.3387, 0.0033, 0.5846], ["C", 0.1701, 0.1695, 0.5856], ["C", 0.3359, 0.5021, 0.5845], ["C", 0.505, 0.8355, 0.5854], ["C", 0.5009, 0.3336, 0.5866], ["C", 0.6696, 0.6676, 0.5847], ["C", 0.8385, 0.0022, 0.5849], ["C", 0.6704, 0.1672, 0.5849], ["C", 0.8336, 0.4983, 0.5844], ["C", 0.0013, 0.8323, 0.5833], ["C", 0.003, 0.3335, 0.586], ["Si", 0.1666, 0.6664, 0.5432], ["Si", 0.3349, 0.0014, 0.5435], ["Si", 0.1676, 0.1677, 0.544], ["Si", 0.3336, 0.5, 0.5435], ["Si", 0.5012, 0.8338, 0.5438], ["Si", 0.4998, 0.333, 0.5443], ["Si", 0.6669, 0.6667, 0.5437], ["Si", 0.8341, 0.0006, 0.5436], ["Si", 0.6675, 0.1668, 0.5439], ["Si", 0.8329, 0.4992, 0.5435], ["Si", 0.9996, 0.8328, 0.5428], ["Si", 0.0003, 0.3329, 0.5442], ["C", 0.1667, 0.5, 0.5298], ["C", 0.3333, 0.8333, 0.5298], ["C", 0.1667, 1.0, 0.5298], ["C", 0.3333, 0.3333, 0.5298], ["C", 0.5, 0.6667, 0.5298], ["C", 0.5, 0.1667, 0.5298], ["C", 0.6667, 0.5, 0.5298], ["C", 0.8333, 0.8333, 0.5298], ["C", 0.6667, 1.0, 0.5298], ["C", 0.8333, 0.3333, 0.5298], ["C", 0.0, 0.6667, 0.5298], ["C", 0.0, 0.1667, 0.5298], ["Si", 0.1667, 0.5, 0.4885], ["Si", 0.3333, 0.8333, 0.4885], ["Si", 0.1667, 1.0, 0.4885], ["Si", 0.3333, 0.3333, 0.4885], ["Si", 0.5, 0.6667, 0.4885], ["Si", 0.5, 0.1667, 0.4885], ["Si", 0.6667, 0.5, 0.4885], ["Si", 0.8333, 0.8333, 0.4885], ["Si", 0.6667, 1.0, 0.4885], ["Si", 0.8333, 0.3333, 0.4885], ["Si", 0.0, 0.6667, 0.4885], ["Si", 0.0, 0.1667, 0.4885], ["C", 0.1667, 0.6667, 0.4747], ["C", 0.3333, 0.0, 0.4747], ["C", 0.1667, 0.1667, 0.4747], ["C", 0.3333, 0.5, 0.4747], ["C", 0.5, 0.8333, 0.4747], ["C", 0.5, 0.3333, 0.4747], ["C", 0.6667, 0.6667, 0.4747], ["C", 0.8333, 0.0, 0.4747], ["C", 0.6667, 0.1667, 0.4747], ["C", 0.8333, 0.5, 0.4747], ["C", 0.0, 0.8333, 0.4747], ["C", 0.0, 0.3333, 0.4747], ["Si", 0.1667, 0.6667, 0.4335], ["Si", 0.3333, 0.0, 0.4335], ["Si", 0.1667, 0.1667, 0.4335], ["Si", 0.3333, 0.5, 0.4335], ["Si", 0.5, 0.8333, 0.4335], ["Si", 0.5, 0.3333, 0.4335], ["Si", 0.6667, 0.6667, 0.4335], ["Si", 0.8333, 0.0, 0.4335], ["Si", 0.6667, 0.1667, 0.4335], ["Si", 0.8333, 0.5, 0.4335], ["Si", 0.0, 0.8333, 0.4335], ["Si", 0.0, 0.3333, 0.4335], ["C", 1.0, 0.5, 0.4199], ["C", 0.1667, 0.8333, 0.4199], ["C", 0.0, 0.0, 0.4199], ["C", 0.1667, 0.3333, 0.4199], ["C", 0.3333, 0.6667, 0.4199], ["C", 0.3333, 0.1667, 0.4199], ["C", 0.5, 0.5, 0.4199], ["C", 0.6667, 0.8333, 0.4199], ["C", 0.5, 1.0, 0.4199], ["C", 0.6667, 0.3333, 0.4199], ["C", 0.8333, 0.6667, 0.4199], ["C", 0.8333, 0.1667, 0.4199], ["Si", 1.0, 0.5, 0.3785], ["Si", 0.1667, 0.8333, 0.3785], ["Si", 0.0, 0.0, 0.3785], ["Si", 0.1667, 0.3333, 0.3785], ["Si", 0.3333, 0.6667, 0.3785], ["Si", 0.3333, 0.1667, 0.3785], ["Si", 0.5, 0.5, 0.3785], ["Si", 0.6667, 0.8333, 0.3785], ["Si", 0.5, 1.0, 0.3785], ["Si", 0.6667, 0.3333, 0.3785], ["Si", 0.8333, 0.6667, 0.3785], ["Si", 0.8333, 0.1667, 0.3785], ["C", 0.1667, 0.6667, 0.3647], ["C", 0.3333, 0.0, 0.3647], ["C", 0.1667, 0.1667, 0.3647], ["C", 0.3333, 0.5, 0.3647], ["C", 0.5, 0.8333, 0.3647], ["C", 0.5, 0.3333, 0.3647], ["C", 0.6667, 0.6667, 0.3647], ["C", 0.8333, 0.0, 0.3647], ["C", 0.6667, 0.1667, 0.3647], ["C", 0.8333, 0.5, 0.3647], ["C", 0.0, 0.8333, 0.3647], ["C", 0.0, 0.3333, 0.3647], ["H", 0.1667, 0.6667, 0.3414], ["H", 0.3333, 0.0, 0.3414], ["H", 0.1667, 0.1667, 0.3414], ["H", 0.3333, 0.5, 0.3414], ["H", 0.5, 0.8333, 0.3414], ["H", 0.5, 0.3333, 0.3414], ["H", 0.6667, 0.6667, 0.3414], ["H", 0.8333, 0.0, 0.3414], ["H", 0.6667, 0.1667, 0.3414], ["H", 0.8333, 0.5, 0.3414], ["H", 0.0, 0.8333, 0.3414], ["H", 0.0, 0.3333, 0.3414], ["Si", 0.997, 0.4991, 0.9987], ["Si", 0.1625, 0.8294, 0.9985], ["Si", 0.9976, 0.0009, 0.0002], ["Si", 0.162, 0.3305, 0.9999], ["Si", 0.3287, 0.6634, 0.0005], ["Si", 0.3272, 0.1634, 0.0006], ["Si", 0.4962, 0.4974, 0.0008], ["Si", 0.6612, 0.8309, 0.0006], ["Si", 0.4943, 0.9986, 0.0001], ["Si", 0.6602, 0.3289, 0.0006], ["Si", 0.8306, 0.6629, 1.0], ["Si", 0.8306, 0.166, 0.0002], ["C", 0.1633, 0.6645, 0.0133], ["C", 0.328, 0.9963, 0.0135], ["C", 0.1627, 0.1653, 0.0141], ["C", 0.33, 0.4971, 0.0136], ["C", 0.496, 0.832, 0.0135], ["C", 0.4957, 0.3313, 0.014], ["C", 0.6647, 0.6652, 0.0134], ["C", 0.8292, 0.998, 0.0137], ["C", 0.6633, 0.1645, 0.0135], ["C", 0.8293, 0.4968, 0.0132], ["C", 0.9967, 0.8318, 0.0126], ["C", 0.9966, 0.333, 0.0133], ["Si", 0.166, 0.6663, 0.0546], ["Si", 0.332, 0.9987, 0.0548], ["Si", 0.1659, 0.1663, 0.0551], ["Si", 0.3324, 0.499, 0.055], ["Si", 0.4992, 0.8334, 0.055], ["Si", 0.4991, 0.333, 0.0551], ["Si", 0.6667, 0.6665, 0.055], ["Si", 0.8326, 0.9996, 0.055], ["Si", 0.6662, 0.1663, 0.0549], ["Si", 0.8328, 0.4994, 0.0547], ["Si", 0.9996, 0.8331, 0.0545], ["Si", 0.9994, 0.3336, 0.0547], ["C", 0.1667, 0.5, 0.0686], ["C", 0.3333, 0.8333, 0.0686], ["C", 0.1667, 1.0, 0.0686], ["C", 0.3333, 0.3333, 0.0686], ["C", 0.5, 0.6667, 0.0686], ["C", 0.5, 0.1667, 0.0686], ["C", 0.6667, 0.5, 0.0686], ["C", 0.8333, 0.8333, 0.0686], ["C", 0.6667, 1.0, 0.0686], ["C", 0.8333, 0.3333, 0.0686], ["C", 0.0, 0.6667, 0.0686], ["C", 0.0, 0.1667, 0.0686], ["Si", 0.1667, 0.5, 0.11], ["Si", 0.3333, 0.8333, 0.11], ["Si", 0.1667, 1.0, 0.11], ["Si", 0.3333, 0.3333, 0.11], ["Si", 0.5, 0.6667, 0.11], ["Si", 0.5, 0.1667, 0.11], ["Si", 0.6667, 0.5, 0.11], ["Si", 0.8333, 0.8333, 0.11], ["Si", 0.6667, 1.0, 0.11], ["Si", 0.8333, 0.3333, 0.11], ["Si", 0.0, 0.6667, 0.11], ["Si", 0.0, 0.1667, 0.11], ["C", 0.1667, 0.6667, 0.1237], ["C", 0.3333, 0.0, 0.1237], ["C", 0.1667, 0.1667, 0.1237], ["C", 0.3333, 0.5, 0.1237], ["C", 0.5, 0.8333, 0.1237], ["C", 0.5, 0.3333, 0.1237], ["C", 0.6667, 0.6667, 0.1237], ["C", 0.8333, 0.0, 0.1237], ["C", 0.6667, 0.1667, 0.1237], ["C", 0.8333, 0.5, 0.1237], ["C", 0.0, 0.8333, 0.1237], ["C", 0.0, 0.3333, 0.1237], ["Si", 0.1667, 0.6667, 0.165], ["Si", 0.3333, 0.0, 0.165], ["Si", 0.1667, 0.1667, 0.165], ["Si", 0.3333, 0.5, 0.165], ["Si", 0.5, 0.8333, 0.165], ["Si", 0.5, 0.3333, 0.165], ["Si", 0.6667, 0.6667, 0.165], ["Si", 0.8333, 0.0, 0.165], ["Si", 0.6667, 0.1667, 0.165], ["Si", 0.8333, 0.5, 0.165], ["Si", 0.0, 0.8333, 0.165], ["Si", 0.0, 0.3333, 0.165], ["C", 1.0, 0.5, 0.1786], ["C", 0.1667, 0.8333, 0.1786], ["C", 0.0, 0.0, 0.1786], ["C", 0.1667, 0.3333, 0.1786], ["C", 0.3333, 0.6667, 0.1786], ["C", 0.3333, 0.1667, 0.1786], ["C", 0.5, 0.5, 0.1786], ["C", 0.6667, 0.8333, 0.1786], ["C", 0.5, 1.0, 0.1786], ["C", 0.6667, 0.3333, 0.1786], ["C", 0.8333, 0.6667, 0.1786], ["C", 0.8333, 0.1667, 0.1786], ["Si", 1.0, 0.5, 0.2199], ["Si", 0.1667, 0.8333, 0.2199], ["Si", 0.0, 0.0, 0.2199], ["Si", 0.1667, 0.3333, 0.2199], ["Si", 0.3333, 0.6667, 0.2199], ["Si", 0.3333, 0.1667, 0.2199], ["Si", 0.5, 0.5, 0.2199], ["Si", 0.6667, 0.8333, 0.2199], ["Si", 0.5, 1.0, 0.2199], ["Si", 0.6667, 0.3333, 0.2199], ["Si", 0.8333, 0.6667, 0.2199], ["Si", 0.8333, 0.1667, 0.2199], ["C", 0.1667, 0.6667, 0.2337], ["C", 0.3333, 0.0, 0.2337], ["C", 0.1667, 0.1667, 0.2337], ["C", 0.3333, 0.5, 0.2337], ["C", 0.5, 0.8333, 0.2337], ["C", 0.5, 0.3333, 0.2337], ["C", 0.6667, 0.6667, 0.2337], ["C", 0.8333, 0.0, 0.2337], ["C", 0.6667, 0.1667, 0.2337], ["C", 0.8333, 0.5, 0.2337], ["C", 0.0, 0.8333, 0.2337], ["C", 0.0, 0.3333, 0.2337], ["H", 0.1667, 0.6667, 0.2571], ["H", 0.3333, 0.0, 0.2571], ["H", 0.1667, 0.1667, 0.2571], ["H", 0.3333, 0.5, 0.2571], ["H", 0.5, 0.8333, 0.2571], ["H", 0.5, 0.3333, 0.2571], ["H", 0.6667, 0.6667, 0.2571], ["H", 0.8333, 0.0, 0.2571], ["H", 0.6667, 0.1667, 0.2571], ["H", 0.8333, 0.5, 0.2571], ["H", 0.0, 0.8333, 0.2571], ["H", 0.0, 0.3333, 0.2571], ["O", 0.329, 0.6715, 0.6336], ["Sc", 0.9845, 0.4366, 0.7709], ["O", 0.2866, 0.7934, 0.7513], ["Sc", 0.6872, 0.6746, 0.6563], ["O", 0.7677, 0.0542, 0.6943], ["Hf", 0.1659, 0.9991, 0.6617], ["O", 0.8014, 0.4882, 0.9071], ["O", 0.0801, 0.091, 0.6843], ["O", 0.952, 0.8151, 0.9075], ["O", 0.4996, 0.4787, 0.8619], ["O", 0.6125, 0.0727, 0.8079], ["O", 0.1432, 0.7938, 0.6874], ["Sc", 0.67, 0.8267, 0.7099], ["O", 0.2827, 0.9755, 0.9062], ["O", 0.3163, 0.1459, 0.6361], ["O", 0.3112, 0.147, 0.8612], ["Sc", 0.4438, 0.0897, 0.8373], ["Sc", 0.3437, 0.523, 0.6608], ["O", 0.6547, 0.6522, 0.9166], ["O", 0.5257, 0.6543, 0.6872], ["O", 0.3353, 0.6567, 0.9649], ["O", 0.812, 0.4405, 0.7978], ["O", 0.9894, 0.0069, 0.964], ["O", 0.5011, 0.2433, 0.8066], ["O", 0.7122, 0.813, 0.8606], ["Sc", 0.1359, 0.7759, 0.7802], ["O", 0.938, 0.4322, 0.8553], ["O", 0.49, 0.7961, 0.8031], ["Hf", 0.7686, 0.2879, 0.8862], ["O", 0.828, 0.0024, 0.9193], ["O", 0.5012, 0.5195, 0.6344], ["O", 0.5216, 0.1457, 0.6919], ["O", 0.0809, 0.4385, 0.735], ["O", 0.747, 0.7465, 0.7457], ["Hf", 0.7877, 0.5968, 0.7619], ["O", 0.8366, 0.6625, 0.6334], ["O", 0.1425, 0.1609, 0.9067], ["O", 0.5064, 0.5081, 0.9642], ["Sc", 0.9164, 0.2562, 0.7145], ["O", 0.7816, 0.921, 0.8055], ["Hf", 0.636, 0.2526, 0.7262], ["Sc", 0.6577, 0.0064, 0.9379], ["O", 0.6272, 0.5834, 0.7923], ["O", 0.4797, 0.322, 0.915], ["O", 0.3349, 0.3438, 0.8051], ["O", 0.0002, 0.5077, 0.6339], ["Sc", 0.6377, 0.9263, 0.8387], ["O", 0.0379, 0.0721, 0.8489], ["Sc", 0.1121, 0.4596, 0.8822], ["Sc", 0.8835, 0.0163, 0.6624], ["Sc", 0.9516, 0.6049, 0.8298], ["O", 0.9937, 0.5096, 0.9631], ["O", 0.2096, 0.5776, 0.685], ["Sc", 0.333, 0.1614, 0.7814], ["O", 0.4679, 0.1154, 0.7541], ["O", 0.6135, 0.1341, 0.9117], ["O", 0.3243, 0.1593, 0.9655], ["Hf", 0.4679, 0.941, 0.7729], ["O", 0.3075, 0.9641, 0.8003], ["O", 0.8301, 0.1592, 0.964], ["O", 0.5904, 0.8831, 0.749], ["O", 0.9414, 0.7442, 0.7953], ["Hf", 0.1323, 0.247, 0.8201], ["O", 0.644, 0.3243, 0.9644], ["O", 0.7577, 0.5678, 0.8439], ["O", 0.161, 0.6607, 0.8987], ["O", 0.6964, 0.8438, 0.6344], ["O", 0.6494, 0.4336, 0.7384], ["Hf", 0.349, 0.8422, 0.8946], ["O", 0.0132, 0.986, 0.6328], ["Hf", 0.6629, 0.1703, 0.6603], ["O", 0.8307, 0.1557, 0.6358], ["O", 0.8273, 0.6563, 0.9626], ["Hf", 0.5597, 0.4349, 0.8243], ["Hf", 0.0066, 0.1873, 0.9356], ["O", 0.1492, 0.3203, 0.9644], ["Sc", 0.8354, 0.8421, 0.9398], ["O", 0.4406, 0.9115, 0.8568], ["Hf", 0.3383, 0.3355, 0.8856], ["Hf", 0.7824, 0.2575, 0.8203], ["Sc", 0.1549, 0.6574, 0.7192], ["Hf", 0.636, 0.7746, 0.7801], ["O", 0.0019, 0.8072, 0.8533], ["O", 0.9783, 0.288, 0.8037], ["O", 0.8023, 0.2519, 0.75], ["Sc", 0.9586, 0.9145, 0.8176], ["O", 0.9589, 0.3116, 0.9075], ["O", 0.1926, 0.3592, 0.6359], ["O", 0.8032, 0.3224, 0.6943], ["O", 0.1948, 0.364, 0.8577], ["O", 0.1495, 0.8153, 0.9628], ["O", 0.4971, 0.0072, 0.964], ["Hf", 0.1559, 0.6731, 0.6533], ["Sc", 0.4343, 0.129, 0.9367], ["O", 0.5154, 0.0096, 0.635], ["O", 0.8167, 0.8291, 0.6845], ["Hf", 0.4546, 0.6319, 0.9362], ["O", 0.1172, 0.0786, 0.7938], ["O", 0.4954, 0.819, 0.9159], ["Sc", 0.0237, 0.6611, 0.9359], ["O", 0.6379, 0.2792, 0.852], ["O", 0.6714, 0.3216, 0.6348], ["O", 0.1047, 0.6114, 0.8026], ["O", 0.9848, 0.6234, 0.7487], ["Hf", 0.7753, 0.6918, 0.8771], ["O", 0.31, 0.4878, 0.9085], ["Hf", 0.1138, 0.9935, 0.881], ["O", 0.7723, 0.1365, 0.8563], ["O", 0.1707, 0.8457, 0.6315], ["O", 0.654, 0.8252, 0.9639], ["Hf", 0.6544, 0.4723, 0.9366]]}, "definitions": "The barrier for holes is the channel's valence edge less the insulator's, and that for electrons is the insulator's conduction edge less the channel's. By our own rule, the glass's valence edge passes over one filled level for every 20 anions, which in oxides usually puts it 0.2 to 0.7 eV under the highest, and with nitrogen can put it further. Its conduction edge passes over up to as many empty levels that are spread over fewer than ten atoms.", "run_times": ["r²SCAN and HSE06 on the channel's crystal (8 atoms): 8 s on 16 vCPUs (Intel Xeon).", "melt, quench and vibrations of the glass with PET-MAD, 6 runs (99 atoms): 1,914 to 2,050 s each on 4 vCPUs (AMD EPYC).", "r²SCAN relaxation of the glass in the DFT code, 6 runs (99 atoms): 105 to 473 s each on 16 vCPUs (AMD EPYC, Intel Xeon).", "levels of the glass in the DFT code, once with HSE06 and twice with dielectric-dependent PBE0, 6 runs (99 atoms): 345 to 867 s each on 16 vCPUs (AMD EPYC, Intel Xeon).", "melt and quench of the insulator on the channel with PET-MAD, 10 runs (279 atoms): 714 to 1,307 s each on 16 vCPUs (AMD EPYC, Intel Xeon).", "r²SCAN relaxation of the stack in the DFT code, 10 runs (375 atoms): 202 to 486 s each on 16 vCPUs (AMD EPYC)."]}